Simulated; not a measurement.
{"formula": "Ca2Ni4Sn3Ge", "space_group": "P-4m2", "property": "optical response and colour of a metal", "method": {"name": "r²SCAN", "program": "dft", "known_error": "In our tests on 21 metals, its reflectance near 633 nm missed the measured one by 4 percentage points in the median, but by 19 to 28 in copper, TiN and AuAl₂, and in an earlier test by 38 in VN."}, "notes": ["The spectrum is that of independent particles, without local fields or spin–orbit coupling. The free electrons' damping isn't calculated, but taken as 0.1 eV. The transitions between bands are smeared by 0.1 eV, and their lifetimes, which would smooth peaks and dips, are left out.", "A reflectance is a flat surface's at normal incidence, and the colour is that of its mirror reflection in daylight. They and ε are means over polarisations. The film is free-standing and has that mean ε, and the sunlight is AM1.5G. The sphere is far smaller than the wavelength, and a value for a range is a mean over photon energy.", "The lowest plasmon is taken as the first energy at which ε₁ rises through zero with an ε₂ under 2, or under 5 if that zero is sharp. The strongest peak of energy loss can lie far higher. Over 8 eV ε₁ often grazes zero, so the plasmon can be many eV wide, and another zero could have counted. Its energy hasn't been tested against measurement."], "structure": {"cell": {"a": 4.301, "c": 10.185}, "sites": [["Ca", "2g", 0, 0.5, 0.2513], ["Ni", "1a", 0, 0, 0], ["Ni", "1b", 0.5, 0.5, 0], ["Ni", "2g", 0, 0.5, 0.6222], ["Sn", "1c", 0.5, 0.5, 0.5], ["Sn", "2g", 0, 0.5, 0.8709], ["Ge", "1d", 0, 0, 0.5]], "relaxed_in": "r²SCAN", "starting_structure": "a calculated one from the Alexandria database"}, "values": {"unscreened_plasma_energy_of_free_electrons_eV": 4.76, "least_unscreened_plasma_energy_over_polarisations_eV": 3.45, "polarisation_of_plasmon_and_onset": "across c", "lowest_plasmon_eV": 14.3, "interband_onset_eV": null, "reflectance_percent": {"450 nm": 38, "550 nm": 51, "633 nm": 61, "650 nm": 62}, "permittivity_at_633_nm": {"ε1": -7.1, "ε2": 10}, "interband_ε2": {"0.5 eV": 99, "0.75 eV": 48, "1 eV": 29, "1.25 eV": 23, "1.5 eV": 15, "2 eV": 9.4, "3 eV": 7.5, "5 eV": 6.6}, "plasmonic_quality_−ε1/ε2_at_633_nm": 0.71, "colour_CIELAB": {"L*": 78, "a*": 2, "b*": 15, "C*": 15}, "sunlight_absorbed_by_an_opaque_piece_percent": 36, "daylight_through_a_10_nm_film_percent": 43, "width_of_hyperbolic_range_eV": 0.0, "absorption_of_a_small_sphere_in_water_um2_per_um3": {"400 to 700 nm": 29, "700 to 1350 nm": 5.3}, "mean_interband_ε2_from_800_to_2500_nm": 38}, "ground_state": {"method": "r²SCAN", "program": "dft", "energy_above_hull_meV_per_atom": 54, "magnetic_order": "none"}, "notes_on_the_results": {"notes": ["The free electrons' plasma energy is 4.76 eV (5.3 across c and 3.4 along c). The plasmon is given for light polarised across c, where the crystal conducts best. That polarisation's ε₁ first rises through zero at 3.26 eV, but with an ε₂ of 7.2 that is too damped to count as a plasmon. The lowest zero that is sharp, or has little loss, is the plasmon at 14.30 eV.", "Up to 8 eV, the mean ε₂ of the transitions between bands has a local peak of 10 at 4.3 eV. For light polarised across c, the ε₂ of the transitions between bands is already over 1 at 0.3 eV, the lowest energy that is looked at, so no onset is given. A clear window, in which it stays under 1 just above the plasmon, is looked for only where the plasmon lies under 5 eV.", "Between 0.5 and 5 eV, a small sphere of it in water absorbs with its most prominent peak at 3.28 eV, where its cross-section for each volume is 36 μm² per μm³ and ε is 0.06 + 7.1i for the polarisation that absorbs most. By 5 eV that cross-section has risen further, to 75. The sphere's plasmon needs ε₁ near −3.5 and a small ε₂.", "From 2.75 eV to 3.26 eV, ε₁ is negative for one polarisation and positive for another, and that is the widest of several such stretches. But to count as hyperbolic it has to be larger in size than ε₂ in both, and no such range is 0.05 eV wide. Within that stretch it comes nearest at 2.82 eV, where ε is −0.28 + 8.0i across c and 0.27 + 7.1i along c."]}, "run_times": {"this_property": ["r²SCAN single point with independent-particle optics (10 atoms, 294 k-points, 147-point k-mesh for the optics, 163 bands, k·p interpolation between the k-points): 2.9 min on 4 vCPUs (Intel Xeon)."]}}